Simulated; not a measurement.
{"formula": "TlSrIO6", "space_group": "P312", "property": "relaxed structure and formation energy", "method": {"name": "r²SCAN", "program": "our DFT code", "known_error": "On oxides and halides in our tests, it missed measured formation enthalpies by 0.07 eV per atom and volumes by 1% on average. Its competing phases and elements may have used any of our builds. Put on one zero, their energies agreed within 0.13 meV per atom in nine of ten, but about one magnetic run in fifty ended in another state."}, "notes": ["A learned potential took the relaxation's first steps, and DFT finished it. No distortion of lower symmetry was looked for, except any that an order of spins or orbitals brings, so the crystal may be unstable against one.", "The values with spin–orbit coupling rest on a further run, with no atom moved. All the others leave it out. In our tests on six compounds, our DFT code and VASP differed by 0.01 eV per atom on average in the coupling's effect on the formation energy.", "The hull is built from a list of measured and predicted phases of these elements, in the same method. Most of those were relaxed by a learned potential and then loosely by DFT, which in a few left the potential's cell as it was.", "Without spin–orbit coupling, which lowers free atoms of Tl, Pb, Bi and Po, the cohesive energy is too high.", "The gap in r²SCAN is typically 20 to 30% too narrow, by our tests."], "structure": {"cell": {"a": 5.529, "c": 5.213}, "sites": [["Tl", "1a", 0, 0, 0], ["Sr", "1d", "1/3", "2/3", 0.5], ["I", "1e", "2/3", "1/3", 0], ["O", "6l", 0.3821, 0.0592, 0.7906]], "relaxed_in": "r²SCAN", "before_relaxation": {"source": "a calculated one from the Alexandria database", "space_group": "P312", "cell": {"a": 5.594, "c": 5.281}, "sites": [["Tl", "1a", 0, 0, 0], ["Sr", "1d", "1/3", "2/3", 0.5], ["I", "1e", "2/3", "1/3", 0], ["O", "6l", 0.3819, 0.0593, 0.7898]]}}, "values": {"formation_energy_eV_per_atom": -1.199, "energy_above_hull_meV_per_atom": 8, "cohesive_energy_eV_per_atom": 3.66, "band_gap_eV": 2.2, "gap_is_direct": false, "least_direct_gap_eV": 2.27, "density_g_per_cm3": 6.19, "volume_Å3_per_atom": 15.34, "magnetic_order": "none", "formation_energy_with_spin_orbit_eV_per_atom": -1.178, "band_gap_with_spin_orbit_eV": 2.19, "least_direct_gap_with_spin_orbit_eV": 2.25, "dimensions_of_bonding": 3, "is_polar": false, "nearest_neighbours_Å": {"I–O": 1.89, "Tl–O": 2.25, "Sr–O": 2.55}, "neighbours": {"Tl": "6 O at 2.25 Å [TlO₆ octahedron, angles 71 to 98°]", "Sr": "6 O at 2.55 Å [SrO₆ octahedron, angles 85 to 100°]", "I": "6 O at 1.89 Å [IO₆ octahedron]", "O": "1 I at 1.89 Å, 1 Tl at 2.25 Å (I–O–Tl 100°) and 1 Sr at 2.55 Å"}, "lowest_mixture_of_other_formulas": [{"formula": "Tl6IO12", "space_group": "R-3", "share_of_atoms": 0.352, "formation_energy_eV_per_atom": -0.712, "structure_is_from": "Alexandria"}, {"formula": "Sr5I2O12", "space_group": "Pnma", "share_of_atoms": 0.308, "formation_energy_eV_per_atom": -2.079, "structure_is_by_analogy": true}, {"formula": "Sr(IO3)2", "space_group": "P-1", "share_of_atoms": 0.271, "formation_energy_eV_per_atom": -1.135}, {"formula": "O2", "space_group": "C2/m", "share_of_atoms": 0.069, "formation_energy_eV_per_atom": -0.028, "structure_is_from": "the Materials Project"}], "energy_above_that_mixture_meV_per_atom": 1}, "notes_on_the_results": {"notes": ["Through its 6 O, Tl shares edges with 3 I, and corners with 6 Sr. Through its 6 O, Sr shares corners with 6 Tl and 6 I. Through its 6 O, I shares edges with 3 Tl, and corners with 6 Sr.", "The formation energy is relative to hcp Tl, fcc Sr (ferromagnetic in r²SCAN, unlike the real metal; the moments lower that metal by about 8 meV per Sr atom), solid I₂ and O₂ molecules.", "The crystal lies 8 meV per atom above another structure of this formula, one built by analogy with a form of SrInIO₆, in space group P-31c. That structure has a formation energy of −1.208 eV per atom and 15.2 Å³ per atom, and is listed with 18 atoms in its primitive cell. On its own mesh of k-points, that structure's gap is 2.2 eV in r²SCAN.", "The relaxed crystal is itself among the listed phases, one from Alexandria.", "No moments survive from a start with parallel spins.", "The band gap is indirect, from a point near k = (0.34, 0.32, 0.07) to Γ. The least direct gap lies at Γ. Here k is in the reciprocal axes of the conventional cell."]}, "run_times": {"relaxation_and_ground_state": ["The learned potential PET-MAD, first guess at the structure, which DFT may not use (9 atoms): 13 s on 4 vCPUs (Intel Xeon).", "Our DFT code, r²SCAN single point, 3 runs (9 atoms): from 4 s (4×4×4 k-mesh) to 14 s (80 k-points, spin-polarised) on 4 vCPUs (Intel Xeon), summing to 25 s.", "Our DFT code, r²SCAN relaxation (9 atoms, 80 k-points, 6 steps): 14 s on 4 vCPUs (Intel Xeon 6975P-C).", "Our DFT code, r²SCAN single point with band energies, 3 runs (9 atoms, 80 k-points): from 6 s (bands at 21 k-points) to 9 s (bands at 66 k-points) on 4 vCPUs (Intel Xeon 6975P-C), summing to 22 s.", "Our DFT code, r²SCAN+SOC single point with band energies (9 atoms, 4×4×4 k-mesh, bands at 11 k-points): 22 s on 4 vCPUs (Intel Xeon Platinum 8488C).", "Together these used 6.4 vCPU-minutes."]}}